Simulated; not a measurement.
{"formula": "NaHoPd6O8", "space_group": "Pm-3", "property": "Bader charges", "method": {"name": "r²SCAN, with Bader's analysis of the density", "program": "our DFT code", "known_error": "In our tests on ten compounds of lanthanides with 4f in the core, our DFT code's charge on the lanthanide was 0.03 to 0.08 e higher than VASP's, and no other element's differed by more."}, "notes": ["A Bader charge is not an oxidation state: in a salt it's usually smaller, and in an alloy it also counts how the atoms share the space.", "Our own script averages the atoms' charges, and gives any maximum of the density on a bond between two like atoms of a non-metal or metalloid to those atoms.", "Electrons between the atoms, as in an electride, count as an atom's unless the density has a maximum there.", "The remaining notes are on the crystal's structure and ground state.", "Ho is calculated as trivalent, with its 4f electrons held in the core, so their moment and levels are left out. Its PAW file is pslibrary's, regenerated with an added f projector that was set by agreement with VASP."], "caution": "The crystal's structure or ground state is in some doubt; see the notes after the results.", "values": {"mean_charges_e": {"Na": 0.89, "Ho": 2.18, "Pd": 0.84, "O": -1.02}, "mean_basin_volumes_Å3": {"Na": 7.9, "Ho": 12.2, "Pd": 14.5, "O": 10.3}}, "structure": {"cell": {"a": 5.748}, "sites": [["Na", "1a", 0, 0, 0], ["Ho", "1b", 0.5, 0.5, 0.5], ["Pd", "6f", 0.2495, 0, 0.5], ["O", "8i", 0.2597, 0.2597, 0.2597]], "relaxed_in": "r²SCAN", "starting_structure": "a calculated one from the Materials Project"}, "ground_state": {"method": "r²SCAN", "program": "our DFT code", "energy_above_hull_meV_per_atom": 0, "magnetic_order_without_4f_moments": "none"}, "notes_on_the_results": {"notes": ["The remaining notes are on the crystal's structure and ground state.", "The ground state's bands, in r²SCAN, touch or overlap only slightly, and that functional can close a real gap."]}, "run_times": {"this_property": ["Our DFT code, r²SCAN single point with Bader charges (16 atoms, 432 k-points): 38 s on 4 vCPUs (Intel Xeon)."]}}